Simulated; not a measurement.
{"series": "Loss of Br from NBrₙ as a radical, in the gas", "what_changes": "the number of ligands, n", "about": "These values are gathered from the members' own records, and the series may have further members that aren't given here. A pair of members is compared in the methods that have both. The methods disagree on it if two put it in opposite orders, each by more than any stated margin, and it's otherwise too close to tell if one is within that margin. Signs are counted likewise. A percentage is null where the mean size is within the margin. Agreement between methods doesn't show that they're right.", "quantities": [{"quantity": "the reaction's enthalpy at 298 K, in kJ/mol", "methods_and_checks": ["Single points, in Gaussian bases, on PBE0-D3(BJ) structures, with shared vibrational and spin–orbit terms. CCSD(T) is in a triple-zeta basis, with MP2's correction to quadruple zeta. A member may never have been made. The check that follows covers only the members that are marked as within it. On 36 measured main-group bond enthalpies (nearly all to H, halogens or alkyls, and none of them to Ga or In), ωB97M-V is off by a mean of 10 kJ/mol (3.1%), and passes the marks that were set beforehand."], "members": [{"member": "NBr3", "ωB97M-V": 108.0, "PBE0-D3(BJ)": 105.2, "r²SCAN-D4": 101.4, "ωB97M(2)": 119.7, "CCSD(T)": 117.1}, {"member": "NBr2", "ωB97M-V": 144.9, "PBE0-D3(BJ)": 157.7, "r²SCAN-D4": 159.5, "ωB97M(2)": 152.0, "CCSD(T)": 149.4}, {"member": "NBr", "ωB97M-V": 206.4, "PBE0-D3(BJ)": 231.0, "r²SCAN-D4": 235.5, "ωB97M(2)": 199.3, "CCSD(T)": 195.5}], "agreement": {"margin": 4.0, "all methods": {"on_each_member's_sign": {"agree": 3, "disagree": 0}, "on_each_pair's_order": {"agree": 3, "disagree": 0}}, "PBE0-D3(BJ) against ωB97M-V": {"on_each_member's_sign": {"agree": 3, "disagree": 0}, "on_each_pair's_order": {"agree": 3, "disagree": 0}, "mean_difference": 11.5, "mean_absolute_difference_as_percent_of_the_mean_size": 8.8, "mean_absolute_difference_in_changes_between_members_as_percent_of_their_mean_size": 27.8}, "r²SCAN-D4 against ωB97M-V": {"on_each_member's_sign": {"agree": 3, "disagree": 0}, "on_each_pair's_order": {"agree": 3, "disagree": 0}, "mean_difference": 12.4, "mean_absolute_difference_as_percent_of_the_mean_size": 11.0, "mean_absolute_difference_in_changes_between_members_as_percent_of_their_mean_size": 36.3}, "ωB97M(2) against ωB97M-V": {"on_each_member's_sign": {"agree": 3, "disagree": 0}, "on_each_pair's_order": {"agree": 3, "disagree": 0}, "mean_difference": 3.9, "mean_absolute_difference_as_percent_of_the_mean_size": 5.6, "mean_absolute_difference_in_changes_between_members_as_percent_of_their_mean_size": 19.1}, "CCSD(T) against ωB97M-V": {"on_each_member's_sign": {"agree": 3, "disagree": 0}, "on_each_pair's_order": {"agree": 3, "disagree": 0}, "mean_difference": 0.9, "mean_absolute_difference_as_percent_of_the_mean_size": 5.3, "mean_absolute_difference_in_changes_between_members_as_percent_of_their_mean_size": 20.3}}}, {"quantity": "the length of the bond that breaks, in Å", "methods_and_checks": ["Relaxed in PBE0-D3(BJ), in the DFT code. On 33 measured gas-phase bond lengths, PBE0-D3(BJ) is off by a mean of 0.009 Å (0.5%), and passes the marks that were set beforehand."], "members": [{"member": "NBr3", "PBE0-D3(BJ)": 1.905}, {"member": "NBr2", "PBE0-D3(BJ)": 1.841}, {"member": "NBr", "PBE0-D3(BJ)": 1.768}]}]}